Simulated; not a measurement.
{"step": "Al(CH3CH(CH2)CH3)2(CH3)* → Al(CH3CH(CH2)CH3)2* + CH3*", "abbreviations": {"CH3CH(CH2)CH3": "isobutyl, C4H9"}, "face": "Al₃Ta(110)", "about": "Part of a network of reactions for the thermal atomic layer deposition of Al3Ta on itself. The slab was cut from the crystal at rev-vdW-DF2's lattice (a = 3.846, c = 8.550 Å), and is 8.1 Å thick, with its lowest 57% of atoms held and Al outermost. In rev-vdW-DF2 it had the lowest surface energy of 23 endings of 9 low-index faces that aren't polar, each in its smallest cell, at chemical potentials midway between those of the film's equilibria with its two neighbouring solids. In rev-vdW-DF2's tests of this slab with Cl, CO and an adatom, a finer k-mesh than the energies' moved an energy of adsorption by up to 0.01 eV (0.7%), a wider cell (where the site was the same) by 0.01 eV (0.6%), and more held layers by 0.04 eV (2.3%), where the percentages are of those energies' mean size.", "method": "Plane-wave PAW DFT in our DFT code. rev-vdW-DF2 made the structures and vibrations, from starts that learned potentials proposed, and r²SCAN+rVV10, optB88-vdW and RPBE are single points on those structures. optB88-vdW is close kin to rev-vdW-DF2, so their agreement shows little, and RPBE has no dispersion, so it binds large fragments too weakly. A star marks what is adsorbed. Each fragment is alone in its cell on a clean face, where a film that grows is crowded and rough. Energies are electronic, with no zero-point energy unless they say so. The slab is Al88Ta24, with its lowest 64 atoms held, in a cell of 1.86 nm² by 27.5 Å, with a dipole correction. Its k-mesh is 2×2 shifted for structures and 3×3 shifted for energies, which are extrapolated from a Gaussian smearing of 0.2 eV. Each energy had a search for lower electronic states. rev-vdW-DF2's also tested for a magnet, and the other methods have spin only where it found one. Wavenumbers are with the slab held still, so by the reduced mass the stretch of a bond to one of its atoms is too low, by up to about half where that atom is much the lighter. Reactants and products are each at their lowest found, and apart, from runs that aren't among those timed here. Free molecules and solids were relaxed in rev-vdW-DF2 too, in cells and meshes of their own, and each method has one cutoff for them and the slab. Atoms count as bonded within 1.22 times the sum of their covalent radii plus 0.1 Å, and hollows of different stacking aren't told apart.", "search": "The learned potential PET-MAD began 18 scans and 40 guesses with the bonds half made, and refined the lowest, which it also tried at 24 other places. Another learned potential climbed from 32 copies of the lowest tops. DFT tried 3 of the lowest paths, and a lower one may exist. Moves between sites and conformers are taken to be faster than the step. One calculator jumped between all these structures, which is the likely cause of any warning on its trajectory's energy.", "known_errors": ["Against 15 barriers of small molecules on Ru, Rh, Ir and NiAl, derived from measurements (three are those of functionals that match molecular beams, one of them RPBE), the mean absolute error was 0.41 eV (46% of the mean size) in rev-vdW-DF2, 0.50 (55%) in r²SCAN+rVV10, 0.35 (39%) in optB88-vdW and 0.16 (18%) in RPBE. On average rev-vdW-DF2 put the 7 from the gas 0.56 eV (77%) too low, the 5 splittings on the surface 0.29 eV (31%) too low and the 3 recombinations 0.28 eV (22%) too high. In rev-vdW-DF2, 29 differences between them of over 0.2 eV (0.87 on average) were 58% off, and 86% had the right sign. So rev-vdW-DF2 missed our pass mark (0.2 eV and 25%, with differences under 50% off and 85% right in sign). RPBE met it. Trends between faces are barely tested. No measured case had a halogen, a precursor or a large ligand, or was on Mo or a silicide.", "In all 26 whole reactions that were checked against tabulated enthalpies (of metal halides, carbonyls and RuO₄), all four methods put the way from the gaseous precursor to the film too far uphill, by a mean 1.6 to 1.9 eV a molecule (47% to 57% of the mean size). Their spread doesn't show this error, and how it's shared among the steps is unknown.", "A random 162 steps were searched again on PET-MAD alone, about three times as hard and from another seed. In rev-vdW-DF2 its top was over 0.1 eV lower (about 14% of a typical barrier) in 24, and that much higher in 11. Only 10 of the lower ones were converged saddles that lead to the products, and those were at most 0.5 eV lower.", "As a test of the program alone, VASP made r²SCAN+rVV10 single points on the same structures for 1099 steps of smaller fragments without spin. Its barriers differed from our DFT code's by a mean 0.004 eV (0.6% of their mean size), and by at most 0.03."], "outcome": "The top is a saddle that was converged on DFT's forces, with a negative curvature along its mode. DFT relaxations from its two sides gave the structures before and after it. Those could stop at 0.05 eV/Å, so either may be a shelf and no true minimum.", "top_above_the_reactants_eV": {"r²SCAN+rVV10": 0.5, "optB88-vdW": 0.53, "RPBE": 0.41}, "top_above_the_free_molecule_eV": {"r²SCAN+rVV10": -1.16, "optB88-vdW": -0.99, "RPBE": 0.46, "signs": "differ, but only by RPBE's"}, "reaction_energy_eV": {"rev-vdW-DF2": 0.2, "r²SCAN+rVV10": 0.34, "optB88-vdW": 0.16, "RPBE": 0.04, "range": "0.30 eV, 162% of their mean size (0.18 eV without RPBE)", "signs": "agree"}, "rates": {"about": "By transition-state theory, at kT/h over the highest in free energy of the top and the two sides, with no tunnelling, diffusion or count of equivalent paths. Where two fragments meet, a constant is per site, and is to be multiplied by both coverages. The adsorbate's atoms vibrate harmonically on a rigid slab, with imaginary modes and those under 50 cm⁻¹ raised to that, which understates the entropy of what is loosely bound.", "°C": [200, 300, 400], "forward": {"rev-vdW-DF2_zero_point_change_to_the_top_eV": -0.04, "rev-vdW-DF2_prefactor_over_the_top_at_300_°C_per_s": "7.5e+12", "log10_rate_constant_per_s": {"rev-vdW-DF2": [7.8, 8.7, 9.4], "r²SCAN+rVV10": [7.9, 8.8, 9.4], "optB88-vdW": [7.6, 8.5, 9.2], "RPBE": [8.9, 9.6, 10.1], "range": [1.3, 1.1, 0.9], "range_without_RPBE": [0.3, 0.3, 0.2]}}, "backward": {"rev-vdW-DF2_zero_point_change_to_the_top_eV": 0.0, "rev-vdW-DF2_prefactor_over_the_top_at_300_°C_per_s": "1.9e+11", "log10_rate_constant_per_s": {"rev-vdW-DF2": [8.0, 8.6, 9.0], "r²SCAN+rVV10": [9.5, 9.8, 10.0], "optB88-vdW": [7.3, 8.0, 8.5], "RPBE": [7.3, 8.0, 8.5], "range": [2.2, 1.8, 1.5], "range_without_RPBE": [2.2, 1.8, 1.5]}}, "from_the_gas": {"about": "Of an ideal gas that is trapped at every collision, and then either leaves or takes this step, on 15 sites a nm².", "collisions_per_site_and_s_at_10_Pa": [6500.0, 5900.0, 5400.0], "log10_chance_per_collision": {"rev-vdW-DF2": [0.0, 0.0, -0.1], "r²SCAN+rVV10": [0.0, 0.0, 0.0], "optB88-vdW": [0.0, 0.0, -0.1], "RPBE": [-12.0, -11.1, -10.3], "range": [12.0, 11.1, 10.3], "range_without_RPBE": [0.0, 0.0, 0.1]}}}, "in_rev-vdW-DF2": {"apart": {"Al(CH3CH(CH2)CH3)2(CH3)*": "Al to 2 Al and 1 Ta; C to 1 Al (×2)", "Al(CH3CH(CH2)CH3)2*": "Al to 3 Al and 1 Ta", "CH3*": "C to 1 Al"}, "along_the_path": {"before": {"eV_against_the_top_on_the_structures_mesh": -0.36, "parting_Al1–C28_Å": 2.28, "bonded": "Al to 2 Al and 1 Ta; C to 1 Al (×2)"}, "top": {"eV_against_the_top_on_the_structures_mesh": 0.0, "parting_Al1–C28_Å": 3.63, "bonded": "Al to 3 Al and 1 Ta; C to 1 Al; C to 2 Al"}, "after": {"eV_against_the_top_on_the_structures_mesh": -0.33, "parting_Al1–C28_Å": 4.63, "bonded": "Al to 3 Al and 1 Ta; C to 1 Al (×2)"}}, "at_the_top": {"bonds_to_the_slab_Å": {"Al1–Al(s)": [2.61, 3.0, 3.01], "Al1–Ta(s)": [2.68], "C2–Al(s)": [2.25], "C28–Al(s)": [2.18, 2.3]}, "own_bonds_Å": {"Al1–C2": 2.22, "C2–C5": 1.55, "C5–C7": 1.53, "C5–C11": 1.53, "Al1–C15": 2.0, "C15–C18": 1.54, "C18–C20": 1.53, "C18–C24": 1.53}, "bader_charge_e": -1.17, "bader_charges_e": {"Al1": 1.25, "C2": -0.85, "C5": 0.08, "C7": 0.01, "C11": 0.03, "C15": -0.66, "C18": 0.07, "C20": 0.03, "C24": 0.02, "C28": -0.85}, "work_function_eV": {"clean": 4.01, "with_it": 3.67}, "d_band_centre_of_the_bonded_atoms_when_clean_eV": 0.47, "largest_move_of_a_slab_atom_Å": 0.2, "wavenumbers_cm-1": "96i 31 37 54 64 72 84 91 116 127 135 152 175 200 214 237 241 245 255 272 299 346 356 363 382 392 407 420 503 517 611 616 660 798 799 892 900 925 930 938 941 982 991 1039 1042 1140 1144 1156 1157 1165 1178 1186 1290 1293 1302 1309 1344 1346 1360 1363 1364 1369 1370 1384 1425 1427 1433 1436 1445 1447 1449 1451 2754 2847 2861 2878 2882 2898 2904 2910 2911 2925 2929 2945 2966 2966 2988 2992 2996 2997 2998 2999 3004", "structure_Å": "Al1 0.00 0.00 1.45; C2 -1.94 -0.53 2.38; H3 -3.03 -0.55 2.19; H4 -1.82 0.49 2.82; C5 -1.67 -1.61 3.46; H6 -0.58 -1.79 3.54; C7 -2.34 -2.93 3.11; H8 -2.02 -3.31 2.12; H9 -2.12 -3.70 3.85; H10 -3.44 -2.81 3.06; C11 -2.13 -1.12 4.84; H12 -3.22 -0.92 4.83; H13 -1.93 -1.87 5.62; H14 -1.62 -0.19 5.13; C15 1.08 0.41 3.08; H16 0.65 -0.02 4.00; H17 2.05 -0.11 2.92; C18 1.36 1.91 3.31; H19 1.70 2.37 2.35; C20 2.50 2.13 4.31; H21 2.71 3.20 4.46; H22 3.42 1.64 3.97; H23 2.24 1.70 5.29; C24 0.10 2.65 3.75; H25 -0.28 2.24 4.70; H26 0.29 3.72 3.91; H27 -0.71 2.57 3.01; C28 1.45 -3.30 1.88; H29 1.82 -4.27 2.29; H30 2.05 -2.49 2.31; H31 0.43 -3.29 2.31; Ta(s) 0.41 -0.05 -1.20; Al(s) 0.66 2.53 -0.04; Al(s) 0.22 -2.65 0.05; Al(s) -2.08 -0.93 0.17; Al(s) 2.29 -4.22 0.08"}}, "notes": ["Whatever has over nine atoms other than H is in a wider cell than the rest. Each energy is taken against its own cell's clean slab.", "No barrier was sought between the gas and its adsorbed state."], "run_times": ["a search for a fragment's poses with the learned potential PET-MAD (143 atoms): 1,521 s on 16 vCPUs (Intel Xeon).", "a search for a step's saddles with the learned potential PET-MAD (143 atoms): 1,727 s on 16 vCPUs (AMD EPYC).", "rev-vdW-DF2 search for a saddle and its ends in our DFT code, with the learned potential PET-MAD choosing the steps, 2 runs (143 atoms): 1,264 to 1,561 s each on 16 vCPUs (AMD EPYC).", "rev-vdW-DF2 relaxation of a slab in our DFT code (112 atoms): 74 s on 16 vCPUs (AMD EPYC).", "rev-vdW-DF2 single point on a slab in our DFT code, with a search for lower electronic states, 3 runs (112 to 143 atoms): 42 to 586 s each on 16 vCPUs (AMD EPYC).", "r²SCAN+rVV10 single point on a slab in our DFT code, with a search for lower electronic states, 2 runs (112 to 143 atoms): 257 to 794 s each on 16 vCPUs (AMD EPYC, Intel Xeon).", "optB88-vdW single point on a slab in our DFT code, with a search for lower electronic states, 2 runs (112 to 143 atoms): 103 to 105 s each on 16 vCPUs (AMD EPYC).", "RPBE single point on a slab in our DFT code, with a search for lower electronic states, 2 runs (112 to 143 atoms): 89 to 93 s each on 16 vCPUs (AMD EPYC, Intel Xeon).", "searches for saddles and their ends with a learned potential, and not DFT (143 atoms): 29 s on one shared H100.", "rev-vdW-DF2 force constants of an adsorbate by finite differences in our DFT code, 6 runs (143 atoms): 775 to 2,686 s each on 16 vCPUs (AMD EPYC, Intel Xeon)."]}